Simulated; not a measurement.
{"formula": "C12H12CdI2N2", "space_group": "C2/c", "property": "spin–orbit splittings at the band edges", "method": {"name": "r²SCAN with spin–orbit coupling", "program": "dft", "known_error": "In our tests on 11 semiconductors with no atom heavier than tellurium, r²SCAN's split-off energies were typically 5% under the measured ones (in Carrier and Wei, arXiv:cond-mat/0403409), while its gaps are usually too narrow, and its spin splittings have had only one test against measurement (Sakano et al., arXiv:1205.3005)."}, "notes": ["The bands, and so the gap, were made self-consistent with spin–orbit coupling, with no atom moved.", "The crystal has an inversion, which with time reversal keeps every level twofold, so no band's spins are split.", "Coordinates of k are in the reciprocal axes of the conventional cell.", "The remaining notes are on the crystal's structure and ground state.", "The gap in r²SCAN+rVV10 is typically 20 to 30% too narrow, by our tests."], "values": {"r²SCAN_gap_without_the_coupling_eV": 2.42, "r²SCAN_gap_with_the_coupling_eV": 2.42, "valence_top_at": "near k = (0, 0.5, 0.08)", "conduction_bottom_at": "near k = (0.01, 0.51, 0)", "valence_spin_splitting_meV": 0, "valence_spin_splitting_coefficient_α_eV_Å": 0, "conduction_spin_splitting_meV": 0, "conduction_spin_splitting_coefficient_α_eV_Å": 0}, "structure": {"cell": {"a": 16.94, "b": 4.404, "c": 19.218, "beta": 98.2}, "sites": [["N", "8f", 0.0887, -0.0111, 0.3496], ["H", "8f", 0.0496, 0.2517, 0.4657], ["H", "8f", 0.0536, 0.1353, 0.8777], ["H", "8f", 0.1255, 0.1602, 0.8294], ["H", "8f", 0.1288, 0.3794, 0.0395], ["H", "8f", 0.1941, 0.0984, 0.1005], ["H", "8f", 0.2263, 0.2298, 0.3267], ["Cd", "4e", 0, 0.1266, 0.25], ["C", "8f", 0.1056, 0.331, 0.4509], ["C", "8f", 0.1329, 0.2133, 0.3915], ["C", "8f", 0.1512, 0.4584, 0.9927], ["C", "8f", 0.2046, 0.3187, 0.3731], ["C", "8f", 0.2251, 0.3574, 0.9769], ["C", "8f", 0.2502, 0.0283, 0.0847], ["I", "8f", 0.094, 0.4376, 0.6867]], "relaxed_in": "r²SCAN+rVV10", "starting_structure": "a measured one from the Crystallography Open Database"}, "ground_state": {"method": "r²SCAN+rVV10", "program": "dft", "energy_above_hull_meV_per_atom": 136, "magnetic_order": "none"}, "notes_on_the_results": {"notes": ["Without the coupling, neither edge is a threefold level that lies clear of the other bands, so no split-off energy is given."]}, "run_times": {"this_property": ["r²SCAN single point, 2 runs (58 atoms): 11 s (15 k-points) and 34 s (80 k-points) on 16 vCPUs (AMD EPYC).", "r²SCAN single point with band energies, 2 runs (58 atoms, 15 k-points): 14 s (bands at 38 k-points) and 15 s (bands at 24 k-points) on 16 vCPUs (AMD EPYC).", "r²SCAN+SOC single point with band energies (58 atoms, 15 k-points, with a search for the band edges over many further k-points): 28 s on 16 vCPUs (AMD EPYC).", "Together these used 27 vCPU-minutes."]}}